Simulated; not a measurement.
{"formula": "CeSn3", "space_group": "Pm-3m", "property": "plasma frequency and Fermi velocity", "method": {"name": "r²SCAN", "program": "The DFT code and BoltzTraP2 26.3.1", "known_error": "In our tests on 28 metals, its plasma frequencies missed the measured ones by 13% in the median and were mostly too high, most of all in the magnets Fe and FeSn, at 1.7 and 2.6 times the measured."}, "notes": ["BoltzTraP2 interpolated the bands from 2940 irreducible k-points. The sums over the Fermi surface are at 300 K, without spin–orbit coupling, averaged over magnetic domains. The plasma frequency is Drude's, unscreened. All electrons are taken to have one mean free path λ, which isn't calculated. Correlations that make electrons heavier are left out.", "These are the figures of the magnetic order that is given, and can change much with that order.", "Where Ce's 4f states lie at the Fermi level, their correlation can make the real velocity and plasma frequency far lower.", "The remaining notes are on the crystal's structure and ground state.", "r²SCAN leaves the 4f electron of trivalent Ce at the Fermi level, which can make an insulator a metal. A partly filled 4f shell has several states in r²SCAN, and a calculation can end in one that is up to 0.1 eV per atom above the lowest.", "r²SCAN can give a metal moments that are too large, or that the real one lacks, and can choose the wrong order."], "caution": "The crystal's structure or ground state is in some doubt; see the notes after the results.", "values": {"plasma_frequency_eV": 6.38, "rms_fermi_velocity_1e5_m_per_s": 7.62, "resistivity_times_mean_free_path_1e-16_ohm_m2": 10.5, "spin_polarisation_of_current_percent": -28}, "structure": {"cell": {"a": 4.737}, "sites": [["Ce", "1a", 0, 0, 0], ["Sn", "3c", 0, 0.5, 0.5]], "relaxed_in": "r²SCAN", "starting_structure": "a measured one from the Crystallography Open Database"}, "ground_state": {"method": "r²SCAN", "program": "dft", "energy_above_hull_meV_per_atom": 0, "magnetic_order": "ferromagnetic", "kind_of_order_is_decided_in_this_method": false}, "notes_on_the_results": {"notes": ["The mean plasma frequency is 3.83 eV for the majority spin and 5.11 eV for the minority spin, which add in squares. In these sums the two spins have 0.40 and 0.32 states per eV and atom, with root-mean-square velocities of 6.14 and 9.15 × 10⁵ m/s. With one relaxation time, the current's spin polarisation is 28%, in favour of the minority spin.", "The remaining notes are on the crystal's structure and ground state.", "The magnetic order is undecided, since the lowest states are too close to rank with confidence.", "A distortion to a lower symmetry strains the crystal by up to 0.8%, which is averaged out in the structure that is given.", "Spin–orbit coupling takes the ground state's density of states at the Fermi level from 0.76 to 0.31 per eV per atom. So large a change may come from a sharp peak, and is then unreliable."]}, "run_times": {"this_property": ["r²SCAN single point with band energies, 10 runs (4 atoms, 2,016 k-points, spin-polarised): from 48 s (bands at 320 k-points) to 72 s (bands at 1,470 k-points) on 16 vCPUs (AMD EPYC), summing to 9.3 min.", "BoltzTraP2, band interpolation and Boltzmann transport, 5 runs (4 atoms): from 21 s (8 bands, 80 irreducible k-points) to 2.2 min (9 bands, 2,940 irreducible k-points) on 4 vCPUs (AMD EPYC), summing to 4.3 min.", "Together these used 2.8 vCPU-hours."]}}